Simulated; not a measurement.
{"formula": "MgZnTe2", "space_group": "Cm", "property": "Seebeck coefficient against doping and temperature", "of": {"carriers": "electrons"}, "method": {"name": "Boltzmann equation at a constant relaxation time, on r²SCAN's bands with spin–orbit coupling and without rVV10", "program": "The DFT code and BoltzTraP2 26.3.1", "known_error": "In our only tests with gaps over 1 eV in r²SCAN, on three oxides and TiCoSb, whose gaps reach 2.2 eV, it fell short of all 14 measured coefficients, typically by a third."}, "notes": ["BoltzTraP2 interpolated the bands from 210 k-points that symmetry leaves distinct, and misses further points near the edges by about 1 meV.", "Each mass is that of one parabolic band with as many electrons and the same conductivity or Seebeck coefficient.", "The values without an axis are for grains of all orientations side by side. In so low a symmetry the axes are the conductivity's principal ones, which are found anew at each doping and temperature.", "While one sign of carrier conducts, the coefficient depends on how the relaxation time changes with energy, and not on its length. The second set of values has scattering in proportion to the density of states, which in doped crystals missed measurements by more, nearly always falling short, and sometimes had the wrong sign.", "Doping only moves the Fermi level in the static crystal's bands, which is crude at 10²¹ per cm³. Phonon drag and polarons are left out, and whether the crystal can be so doped or so heated isn't calculated.", "The remaining notes are on the crystal's structure and ground state.", "The gap in r²SCAN+rVV10 is typically 20 to 30% too narrow, by our tests.", "With spin–orbit coupling a gap in r²SCAN+rVV10 is usually too narrow, so it needn't be nearer the real one than the gap without."], "caution": "Some of these results are doubtful; see the notes after them.", "values": {"net_doping_per_cm3": [1e+18, 1e+19, 1e+20, 1e+21], "seebeck_coefficient_microvolt_per_K": {"300 K": [-280, -115, -58, null], "600 K": [-396, -216, -113, null], "900 K": [-492, -305, -169, null]}, "seebeck_coefficient_with_scattering_by_density_of_states_microvolt_per_K": {"300 K": [-223, -63, -12, null], "600 K": [-310, -125, -19, null], "900 K": [-374, -184, -43, null]}, "seebeck_coefficient_by_axis_microvolt_per_K": {"best conducting": {"300 K": [-284, -122, -65, null], "600 K": [-410, -232, -125, null], "900 K": [-512, -324, -182, null]}, "second": {"300 K": [-278, -111, -54, null], "600 K": [-385, -205, -108, null], "900 K": [-481, -295, -167, null]}, "third": {"300 K": [-275, -109, -49, null], "600 K": [-385, -204, -92, null], "900 K": [-468, -279, -137, null]}}, "conductivity_over_relaxation_time_1e18_per_ohm_m_s": {"300 K": [0.14, 1.3, 9.2, null], "600 K": [0.12, 1.1, 8.8, null], "900 K": [0.1, 0.98, 8.1, null]}, "conductivity_over_relaxation_time_by_axis_1e18_per_ohm_m_s": {"best conducting": {"300 K": [0.16, 1.5, 13, null], "600 K": [0.15, 1.5, 13, null], "900 K": [0.14, 1.3, 12, null]}, "second": {"300 K": [0.15, 1.4, 8.7, null], "600 K": [0.13, 1.2, 8.2, null], "900 K": [0.099, 0.95, 7.6, null]}, "third": {"300 K": [0.11, 0.97, 5.5, null], "600 K": [0.089, 0.82, 5.2, null], "900 K": [0.069, 0.65, 4.6, null]}}, "fermi_level_above_the_conduction_band_bottom_eV": {"300 K": [-0.01, 0.08, 0.27, null], "600 K": [-0.1, 0.04, 0.24, null], "900 K": [-0.22, -0.03, 0.2, null]}, "conductivity_mass_in_electron_masses": {"300 K": [0.2, 0.22, 0.31, null], "600 K": [0.23, 0.25, 0.32, null], "900 K": [0.28, 0.29, 0.35, null]}, "seebeck_mass_in_electron_masses": {"300 K": [0.19, 0.2, 0.43, null], "600 K": [0.23, 0.26, 0.45, null], "900 K": [0.33, 0.35, 0.52, null]}, "highest_power_factor_over_relaxation_time_1e10_W_per_m_K2_s": {"300 K": 5.9, "600 K": 23, "900 K": 46}, "doping_at_that_power_factor_per_cm3": {"300 K": 6e+20, "600 K": 7e+20, "900 K": 8e+20}, "seebeck_coefficient_at_that_power_factor_microvolt_per_K": {"300 K": -40, "600 K": -75, "900 K": -102}, "with_a_coefficient_of_at_least_100_microvolt_per_K": {"highest_power_factor_over_relaxation_time_1e10_W_per_m_K2_s": {"300 K": 1.7, "600 K": 13}, "doping_at_that_power_factor_per_cm3": {"300 K": 8e+18, "600 K": 2e+20}, "seebeck_coefficient_at_that_power_factor_microvolt_per_K": {"300 K": -125, "600 K": -100}}, "gap_of_these_bands_eV": 1.88}, "structure": {"cell": {"a": 16.352, "b": 4.411, "c": 7.682, "beta": 117.47}, "sites": [["Mg", "2a", 0, 0, 0], ["Mg", "2a", 0.2435, 0, 0.9087], ["Zn", "2a", 0.4933, 0, 0.4899], ["Zn", "2a", 0.7493, 0, 0.4176], ["Te", "2a", 0.0528, 0, 0.7055], ["Te", "2a", 0.3096, 0, 0.3157], ["Te", "2a", 0.5658, 0, 0.2431], ["Te", "2a", 0.8096, 0, 0.8002]], "relaxed_in": "r²SCAN+rVV10", "starting_structure": "a calculated one from the Alexandria database"}, "ground_state": {"method": "r²SCAN+rVV10", "program": "dft", "energy_above_hull_meV_per_atom": 23, "magnetic_order": "none"}, "notes_on_the_results": {"notes": ["The bands have a gap of 1.88 eV, against a gap of 2.13 eV without spin–orbit coupling.", "Within 0.3 eV of their bottom, the conduction bands have minima at Γ (one valley) and at Γ (one valley, 0.18 eV higher).", "A null Seebeck coefficient at one doping is where the Fermi level would lie over 0.5 eV beyond the gap, which wasn't calculated.", "The highest power factor is sought among the dopings of 10¹⁷ to 10²¹ per cm³ that give the coefficient the carriers' own sign, and leave the Fermi level within 0.5 eV of the gap. At 300, 600 and 900 K it is still rising at one of those limits. At 300 and 600 K its coefficient is under 100 μV/K in size, so the carriers' own conduction of heat would leave a poor thermoelectric.", "The remaining notes are on the crystal's structure and ground state.", "Another structure of this formula, one from Alexandria in space group I-42d, lies 7 meV per atom below the crystal."]}, "run_times": {"this_property": ["r²SCAN single point, 2 runs (8 atoms): 9 s (45 k-points) and 22 s (160 k-points) on 4 vCPUs (AMD EPYC).", "r²SCAN single point with band energies, 2 runs (8 atoms, 45 k-points): 9 s (bands at 5 k-points) and 33 s (bands at 92 k-points) on 4 vCPUs (AMD EPYC).", "r²SCAN+SOC single point with band energies, 4 runs (8 atoms, 45 k-points): from 19 s (bands at 50 k-points) to 34 s (bands at 109 k-points) on 16 vCPUs, summing to 97 s.", "BoltzTraP2, band interpolation and Boltzmann transport (8 atoms, 14 bands, 210 irreducible k-points): 14 s on 4 vCPUs (Intel Xeon).", "BoltzTraP2, band interpolation and search for valleys (8 atoms, 14 bands, 210 irreducible k-points): 9 s on 4 vCPUs (Intel Xeon).", "Together these used 32 vCPU-minutes."]}}